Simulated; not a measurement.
{"formula": "CdTe", "space_group": "Pbca", "property": "spin–orbit splittings at the band edges", "method": {"name": "r²SCAN with spin–orbit coupling", "program": "dft", "known_error": "In our tests on 11 semiconductors with no atom heavier than tellurium, r²SCAN's split-off energies were typically 5% under the measured ones (in Carrier and Wei, arXiv:cond-mat/0403409), while its gaps are usually too narrow, and its spin splittings have had only one test against measurement (Sakano et al., arXiv:1205.3005)."}, "notes": ["The bands, and so the gap, were made self-consistent with spin–orbit coupling, with no atom moved.", "The crystal has an inversion, which with time reversal keeps every level twofold, so no band's spins are split.", "The remaining notes are on the crystal's structure and ground state.", "The gap in r²SCAN+rVV10 is typically 20 to 30% too narrow, by our tests.", "With spin–orbit coupling a gap in r²SCAN+rVV10 is usually too narrow, so it needn't be nearer the real one than the gap without."], "caution": "The crystal's structure or ground state is in some doubt; see the notes after the results.", "structure": {"cell": {"a": 7.457, "b": 9.332, "c": 8.033}, "sites": [["Cd", "8c", 0.1357, 0.1504, 0.1057], ["Te", "8c", 0.2384, 0.611, 0.4313]], "relaxed_in": "r²SCAN+rVV10", "starting_structure": "a calculated one from the Alexandria database"}, "values": {"r²SCAN_gap_without_the_coupling_eV": 1.35, "r²SCAN_gap_with_the_coupling_eV": 1.13, "valence_top_at": "Γ", "conduction_bottom_at": "Γ", "valence_spin_splitting_meV": 0, "valence_spin_splitting_coefficient_α_eV_Å": 0, "conduction_spin_splitting_meV": 0, "conduction_spin_splitting_coefficient_α_eV_Å": 0}, "measured": ["Measured on CdTe (phase not stated): band gap 1.5 eV (unstressed).", "Measured on CdTe (phase not stated): band gap 1.44 eV (298 K, one of two polymorphs).", "Measured on CdTe (F-43m): band gap 1.5 eV (bulk)."], "ground_state": {"method": "r²SCAN+rVV10", "program": "dft", "energy_above_hull_meV_per_atom": 53, "magnetic_order": "none"}, "notes_on_the_results": {"notes": ["Without the coupling, the valence edge at Γ has three levels within 155 meV. With it, the second pair of levels there lies 113 meV lower than the first, and the third 830 meV lower. The closest fit to one threefold level has a split-off energy of 764 meV. That doesn't count as a value, since without the coupling another level lies 717 meV lower, and the coupling here may be strong enough to mingle the two.", "Without the coupling, the conduction edge isn't a threefold level that lies clear of the other bands, so it gets no split-off energy.", "The remaining notes are on the crystal's structure and ground state.", "The crystal's relaxation moved far from the starting structure.", "The crystal lies 53 meV per atom above another structure of this formula, a measured one (COD 9008840) in space group F-43m.", "The ground state's band edges weren't searched for again with spin–orbit coupling, so its gap with that may be too wide."]}, "run_times": {"this_property": ["r²SCAN single point, 2 runs (16 atoms): 14 s (3×3×3 k-mesh) and 33 s (72 k-points) on 4 vCPUs (AMD EPYC).", "r²SCAN single point with band energies (16 atoms, 3×3×3 k-mesh, bands at 42 k-points): 16 s on 16 vCPUs (AMD EPYC).", "r²SCAN single point with band energies (16 atoms, 3×3×3 k-mesh, bands at 4 k-points): 19 s on 4 vCPUs (AMD EPYC).", "r²SCAN+SOC single point with band energies (16 atoms, 3×3×3 k-mesh, with a search for the band edges over many further k-points): 25 s on 16 vCPUs (AMD EPYC).", "Together these used 15 vCPU-minutes."]}}